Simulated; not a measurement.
{"material": "amorphous Sc₄₀Hf₃₁Al₂₉ oxide", "family": "amorphous high-κ oxides", "design": {"base": "Hf", "second": "Al", "second_percent": 29, "third": "Sc", "third_percent": 40, "fourth": null, "fourth_percent": 0, "nitrogen": 0}, "nominal_atomic_percent": {"Al": 10.92, "Hf": 11.68, "O": 62.34, "Sc": 15.07}, "method": "The learned potential PET-MAD-S 1.6 cooled 6 melts of about 100 atoms (starting temperature 3800 to 4500 K) at 84 to 98 K/ps, with its pressure corrected to DFT's, to 45% of their starting temperature, and then to 300 K in a few ps. r²SCAN+rVV10 then relaxed each glass's atoms and volume at 0 K. Springs kept the hot anions from pairing. So fast a quench leaves more disorder than a real glass has, and the composition may really crystallise or unmix. VASP then calculated the cells in r²SCAN+rVV10 at one k-point, without spin. A cell counts as relaxed if no force is over 0.15 eV/Å. A learned potential proposes how the ions follow a strain or a field, and directions in which it slides are pinned. That can leave one cell's modulus a fifth too high. The moduli are Voigt's averages, an upper bound. Neighbours are counted within 1.32 times the cation's usual distance to its three nearest anions, and their means are over the cations. The mean bond length averages each kind of bond's median. The formation energy is from the elements' crystals and molecules, whose runs had their own cutoff and k-meshes, with no correction. The electrons' responses are plain r²SCAN's. The spectrum is of independent electrons on a finer mesh, with the empty bands raised by HSE06's shift. Tauc's line is fitted where α is 30,000 to 200,000 per cm, and no gap is given where it ends well below the cells' lowest transitions. The index is at 633 nm, from ε∞ in a finite field, with that spectrum's dispersion.", "check_against_measurements": {"summary": "Against measurements on dense films and bulk glasses of oxides and oxynitrides, this method's mean error, and its root-mean-square error in a change, were: density 1% low and 5% (45 cases); Young's modulus 18% low and 21% (29 cases); index 1% high and 3% (34 cases); dielectric constant κ 3% low and 37% (76 cases); Tauc gap 13% low and 23% (31 cases, and 1 with no value). Over amorphous materials of all sorts, they were 1% high and 2% for 50 bond lengths, and 1% high and 13% for 53 coordination numbers. No formation energy or thermal conductivity was compared.", "properties": {"density": {"bar": "met", "least_change_taken_as_resolved": "12%"}, "Young's modulus": {"bar": "missed, with an error in a change of 21% (23% among films), against a bar of 11% and 64% for predicting no change", "least_change_taken_as_resolved": "26%"}, "refractive index": {"bar": "missed, with an error in a change of 4.1% among films, against a bar of 3.5% and 19% for predicting no change", "least_change_taken_as_resolved": "7%"}, "dielectric constant κ": {"bar": "missed, with an error in a change of 37% (45% among films), against a bar of 15% and 90% for predicting no change", "least_change_taken_as_resolved": "57%"}, "Tauc gap": {"bar": "missed, with an error in a change of 23%, against a bar of 9% and 39% for predicting no change", "least_change_taken_as_resolved": "26%"}, "mean bond length": {"bar": "missed, with an error in a change of 2.7% among films, against a bar of 2% and 22% for predicting no change", "least_change_taken_as_resolved": "4%"}, "mean coordination number": {"bar": "missed, with an error in a change of 13% (15% among films), against a bar of 10% and 69% for predicting no change", "least_change_taken_as_resolved": "17%"}}}, "density_g_per_cm3": {"mean": 5.758, "standard_error": 0.068, "cells": 6}, "youngs_modulus_gpa": {"mean": 142.548, "standard_error": 6.594, "cells": 6}, "refractive_index": {"mean": 1.996, "standard_error": 0.008, "cells": 4}, "static_dielectric_constant": {"mean": 18.021, "standard_error": 0.539, "cells": 4}, "tauc_gap_ev": {"mean": 5.572, "standard_error": 0.067, "cells": 4}, "mean_coordination": {"mean": 5.699, "standard_error": 0.055, "cells": 6}, "mean_bond_length_angstrom": {"mean": 2.038, "standard_error": 0.003, "cells": 6}, "formation_energy_ev_per_atom": {"mean": -3.617, "standard_error": 0.005, "cells": 6}, "reuss_lower_bound_on_youngs_modulus_gpa": 123.572, "neighbours": {"Al": {"O": {"number": 4.53, "median_distance_angstrom": 1.794}}, "Hf": {"O": {"number": 6.371, "median_distance_angstrom": 2.107}}, "O": {"Al": {"number": 0.799, "median_distance_angstrom": 1.794}, "Hf": {"number": 1.193, "median_distance_angstrom": 2.107}, "Sc": {"number": 1.452, "median_distance_angstrom": 2.116}}, "Sc": {"O": {"number": 6.033, "median_distance_angstrom": 2.116}}}, "spectrum": {"note": "Near and below the gap it includes the defect states that so fast a quench leaves.", "photon_energy_ev": [4.6, 5.1, 5.6, 6.1, 6.6, 7.1, 7.6, 8.1, 8.6], "epsilon_2": [0.0, 0.0, 0.024, 0.37, 1.295, 2.703, 3.987, 4.764, 5.008]}, "notes_on_the_results": {"remarks": ["HSE06's highest filled and lowest empty levels at Γ, which may be a defect's, lie 5.51, 5.42, 5.58, 5.36 eV apart in the cells. It puts the six levels on each side of the gap 1.25 eV further apart, on average, than r²SCAN does.", "Tauc's line is fitted to the cells' mean r²SCAN spectrum of independent electrons, raised by that much, where α is 30,000 to 200,000 cm⁻¹. α first reaches 10,000 cm⁻¹ at 5.80 eV and 100,000 cm⁻¹ at 6.40 eV.", "The cells' own indices are 1.974, 2.010, 2.002, 1.997, and those cells' mean density is 5.769 g/cm³."]}, "run_times": ["melt and quench on the learned potential PET-MAD-S 1.6 (with VASP's single points, to correct its pressure), 6 runs (98 to 101 atoms): 7,280 to 10,191 s each on 4 vCPUs (AMD EPYC).", "r²SCAN+rVV10 relaxation in VASP, 6 runs (98 to 101 atoms): 362 to 2,860 s each on 16 vCPUs (AMD EPYC, Intel Xeon).", "r²SCAN response to a field in VASP, 4 runs (98 to 101 atoms): 770 to 2,169 s each on 16 vCPUs (AMD EPYC, Intel Xeon).", "r²SCAN+rVV10 force constants in VASP, 4 runs (98 to 101 atoms): 756 to 1,301 s each on 16 vCPUs (AMD EPYC).", "r²SCAN+rVV10 elastic constants in VASP, 6 runs (98 to 101 atoms): 818 to 2,584 s each on 16 vCPUs (AMD EPYC, Intel Xeon).", "HSE06 levels in VASP, 4 runs (98 to 101 atoms): 169 to 331 s each on 16 vCPUs (AMD EPYC, Intel Xeon).", "r²SCAN optical spectrum in VASP, 4 runs (98 to 101 atoms): 547 to 1,132 s each on 16 vCPUs (AMD EPYC)."]}